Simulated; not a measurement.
{"formula": "LaPt2Zn5", "space_group": "Immm", "property": "relaxed structure and formation energy", "method": {"name": "r²SCAN", "program": "our DFT code", "known_error": "On alloys and other crystals with few anions or none in our tests, it missed measured formation enthalpies by 0.05 eV per atom and volumes by 1.5% on average. Its competing phases and elements may have used any of our builds. Put on one zero, their energies agreed within 0.13 meV per atom in nine of ten, but about one magnetic run in fifty ended in another state."}, "notes": ["A learned potential took the relaxation's first steps, and DFT finished it. No distortion of lower symmetry was looked for, except any that an order of spins or orbitals brings, so the crystal may be unstable against one.", "The values with spin–orbit coupling rest on a further run, with no atom moved. All the others leave it out. In our tests on six compounds, our DFT code and VASP differed by 0.01 eV per atom on average in the coupling's effect on the formation energy.", "The hull is built from a list of measured and predicted phases of these elements, in the same method. Most of those were relaxed by a learned potential and then loosely by DFT, which in a few left the potential's cell as it was.", "In our tests the cohesive energies of 22 transition metals missed by 0.4 eV per atom on average, and a compound carries its elements' errors in proportion.", "The states at the Fermi level are averaged over about 0.1 eV.", "A label such as Zn1 counts that element's sites, in the structure's order.", "The formation energy is relative to double hcp La, fcc Pt and hcp Zn.", "Our list of phases has no other structure of this formula, so none was compared."], "structure": {"cell": {"a": 4.025, "b": 7.36, "c": 9.733}, "sites": [["La", "2a", 0, 0, 0], ["Pt", "4j", 0.5, 0, 0.2431], ["Zn", "2d", 0.5, 0, 0.5], ["Zn", "8l", 0, 0.1806, 0.3538]], "relaxed_in": "r²SCAN", "before_relaxation": {"source": "a calculated one from the Alexandria database", "space_group": "Immm", "cell": {"a": 4.066, "b": 7.565, "c": 9.662}, "sites": [["La", "2a", 0, 0, 0], ["Pt", "4j", 0.5, 0, 0.2376], ["Zn", "2d", 0.5, 0, 0.5], ["Zn", "8l", 0, 0.1806, 0.3516]]}}, "values": {"formation_energy_eV_per_atom": -0.603, "energy_above_hull_meV_per_atom": 62, "cohesive_energy_eV_per_atom": 3.43, "band_gap_eV": 0.0, "states_at_fermi_level_per_eV_per_atom": 0.41, "unenhanced_sommerfeld_coefficient_mJ_per_K2_per_mol_of_atoms": 0.97, "density_g_per_cm3": 9.86, "volume_Å3_per_atom": 18.02, "magnetic_order": "none", "formation_energy_with_spin_orbit_eV_per_atom": -0.59, "band_gap_with_spin_orbit_eV": 0.0, "states_at_fermi_level_with_spin_orbit_per_eV_per_atom": 0.42, "dimensions_of_bonding": 3, "is_polar": false, "nearest_neighbours_Å": {"Pt–Zn": 2.5, "La–Pt": 3.11}, "neighbours": {"La": "4 Pt at 3.11 Å, 14 Zn (8 at 3.41, 2 at 3.68 and 4 at 3.69 Å) and 2 La at 4.03 Å", "Pt": "7 Zn (1 at 2.50, 2 at 2.53 and 4 at 2.64 Å) and 2 La at 3.11 Å", "Zn1": "2 Pt at 2.50 Å (180° apart), 8 Zn at 2.80 Å and 2 La at 3.68 Å", "Zn2": "3 Pt (1 at 2.53 and 2 at 2.64 Å), 6 Zn at 2.66 to 3.03 Å and 2 La at 3.41 Å"}, "lowest_mixture_of_other_formulas": [{"formula": "LaPt2Zn4", "space_group": "P4_2/mnm", "share_of_atoms": 0.7, "formation_energy_eV_per_atom": -0.74, "structure_is_from": "Alexandria"}, {"formula": "LaPt2Zn9", "space_group": "I4_1/amd", "share_of_atoms": 0.3, "formation_energy_eV_per_atom": -0.49, "structure_is_from": "Alexandria"}], "energy_above_that_mixture_meV_per_atom": 62}, "notes_on_the_results": {"notes": ["No lower state came from starting with parallel spins."]}, "run_times": {"relaxation_and_ground_state": ["The learned potential PET-MAD, first guess at the structure, which DFT may not use (8 atoms): 12 s on 4 vCPUs (AMD EPYC).", "Our DFT code, r²SCAN single point, 5 runs (8 atoms): from 12 s (72 k-points, spin-polarised) to 31 s (640 k-points) on 4 vCPUs, summing to 90 s.", "Our DFT code, r²SCAN relaxation (8 atoms, 288 k-points, 5 steps): 11 s on 16 vCPUs (Intel Xeon).", "Our DFT code, r²SCAN single point with band energies (8 atoms, 288 k-points, bands at 244 k-points): 10 s on 16 vCPUs (AMD EPYC).", "Our DFT code, r²SCAN single point with density of states (8 atoms, 135 k-points, 1,080-point k-mesh for the density of states): 21 s on 4 vCPUs (AMD EPYC).", "Our DFT code, r²SCAN+SOC single point with density of states (8 atoms, 135 k-points, 1,080-point k-mesh for the density of states): 26 s on 16 vCPUs (AMD EPYC).", "Together these used 21 vCPU-minutes."]}}